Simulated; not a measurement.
{"formula": "AgCuAl2S4", "space_group": "I-42m", "property": "spin–orbit splittings at the band edges", "method": {"name": "r²SCAN with spin–orbit coupling", "program": "dft", "known_error": "In our tests on 11 semiconductors with no atom heavier than tellurium, r²SCAN's split-off energies were typically 5% under the measured ones (in Carrier and Wei, arXiv:cond-mat/0403409), while its gaps are usually too narrow, and its spin splittings have had only one test against measurement (Sakano et al., arXiv:1205.3005)."}, "notes": ["The bands, and so the gap, were made self-consistent with spin–orbit coupling, with no atom moved.", "The remaining notes are on the crystal's structure and ground state.", "r²SCAN puts Cu's and Ag's filled d levels too high, so such a compound's gap is typically 0.6 to 1.1 eV too narrow, and can close."], "structure": {"cell": {"a": 5.306, "c": 11.192}, "sites": [["Ag", "2a", 0, 0, 0], ["Cu", "2b", 0, 0, 0.5], ["Al", "4d", 0, 0.5, 0.25], ["S", "8i", 0.233, 0.233, 0.3651]], "relaxed_in": "r²SCAN", "starting_structure": "a calculated one from the Alexandria database"}, "values": {"r²SCAN_gap_without_the_coupling_eV": 1.82, "r²SCAN_gap_with_the_coupling_eV": 1.8, "valence_top_at": "Γ", "conduction_bottom_at": "Γ", "valence_spin_splitting_meV": 0, "valence_spin_splitting_coefficient_α_eV_Å": 0.05, "conduction_spin_splitting_meV": 0, "conduction_spin_splitting_coefficient_α_eV_Å": "under 0.05"}, "ground_state": {"method": "r²SCAN", "program": "dft", "energy_above_hull_meV_per_atom": 39, "magnetic_order": "none"}, "notes_on_the_results": {"notes": ["Without the coupling, neither edge is a threefold level that lies clear of the other bands, so no split-off energy is given.", "Spins at the valence edge: the band's two branches lie within 1 meV of each other. Near Γ they part by 2αk, with a linear coefficient α of 0.05 eV Å across [0 0 1] and next to nothing along it. The two branches carry next to no spin.", "Spins at the conduction edge: the band's two branches lie within 1 meV of each other. Near Γ they have no splitting that is linear in k, or one with a coefficient under 0.05 eV Å."]}, "run_times": {"this_property": ["r²SCAN+SOC single point with band energies (8 atoms, 75 k-points, with a search for the band edges): 29 s on 16 vCPUs (Intel Xeon)."]}}